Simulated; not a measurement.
{"formula": "KNa3Au2As2", "space_group": "Pm", "property": "electric field gradients and quadrupole couplings", "method": {"name": "r²SCAN", "program": "dft", "known_error": "These runs use's own PAW data, which differ from the ground state's."}, "notes": ["The gradients are for atoms at rest. Vzz is the tensor's principal value of largest size. A coupling is the size of eQVzz/h, for the isotope's tabulated quadrupole moment Q (Stone, IAEA, INDC(NDS)-0833, 2021). A site's number counts its element's sites in the structure's order.", "Spin–orbit coupling is left out, which can move the gradients at and beside Au. In our tests it moved some heavy elements' by next to nothing, and Bi's in Bi₂Se₃ by over half.", "The remaining notes are on the crystal's structure and ground state.", "With spin–orbit coupling a gap in r²SCAN is usually too narrow, so it needn't be nearer the real one than the gap without."], "caution": "Some of these results are doubtful; see the notes after them.", "values": {"sites": {"K": {"Vzz_1e21_V_per_m2": -1.15, "asymmetry": 0.68, "isotope": "39K", "quadrupole_coupling_size_MHz": 1.68, "highest_NQR_line_MHz": 0.903}, "Na1": {"Vzz_1e21_V_per_m2": -0.72, "asymmetry": 0.22, "isotope": "23Na", "quadrupole_coupling_size_MHz": 1.82, "highest_NQR_line_MHz": 0.916}, "Na2": {"Vzz_1e21_V_per_m2": 0.52, "asymmetry": 0.93, "isotope": "23Na", "quadrupole_coupling_size_MHz": 1.32, "highest_NQR_line_MHz": 0.748}, "Na3": {"Vzz_1e21_V_per_m2": -0.59, "asymmetry": 0.13, "isotope": "23Na", "quadrupole_coupling_size_MHz": 1.48, "highest_NQR_line_MHz": 0.743}, "Au": {"Vzz_1e21_V_per_m2": -47.0, "asymmetry": 0.44, "Vzz_axis": "towards a neighbouring As", "isotope": "197Au", "quadrupole_coupling_size_MHz": 622, "highest_NQR_line_MHz": 321}, "As1": {"Vzz_1e21_V_per_m2": -11.5, "asymmetry": 0.25, "isotope": "75As", "quadrupole_coupling_size_MHz": 86.6, "highest_NQR_line_MHz": 43.8}, "As2": {"Vzz_1e21_V_per_m2": -6.57, "asymmetry": 0.89, "isotope": "75As", "quadrupole_coupling_size_MHz": 49.4, "highest_NQR_line_MHz": 27.8}}}, "structure": {"cell": {"a": 5.703, "b": 5.851, "c": 6.001, "beta": 103.28}, "sites": [["K", "1a", 0, 0, 0], ["Na", "1a", 0.3561, 0, 0.6517], ["Na", "1b", 0.0693, 0.5, 0.3382], ["Na", "1b", 0.7004, 0.5, 0.6774], ["Au", "2c", 0.5371, 0.2531, 0.1694], ["As", "1a", 0.7951, 0, 0.4618], ["As", "1b", 0.2611, 0.5, 0.8786]], "relaxed_in": "r²SCAN", "starting_structure": "a calculated one from the Open Quantum Materials Database"}, "ground_state": {"method": "r²SCAN", "program": "dft", "energy_above_hull_meV_per_atom": 26, "magnetic_order": "none"}, "notes_on_the_results": {"notes": ["By Löwdin's projections in the DFT code, Au's d orbitals hold 9.74 electrons, and dxy + dx²−y² − (dxz + dyz)/2 − dz² is +0.17, with z along the axis of Vzz. These counts move charge from anions to cations, so they compare only between sites with like neighbours, and to about 0.03 electron. A positive imbalance makes Vzz more positive, but uneven p orbitals, which aren't counted, often outweigh it.", "The gradient at Au is less sure than the known error says. Those of linear gold(I) were 11 to 38% too small, and those of square-planar gold(III) up to 1.9 mm/s off, most of all where the measured one is near zero.", "Where the asymmetry is near 1, Vzz's sign and axis say little.", "The remaining notes are on the crystal's structure and ground state.", "At its size, the gap in r²SCAN is typically 20 to 40% too narrow, by our tests, and can be under half the real one."]}, "run_times": {"this_property": ["r²SCAN single point with electric field gradients (8 atoms, 200 k-points): 31 s on 4 vCPUs (Intel Xeon).", "r²SCAN single point (8 atoms, 200 k-points): 44 s on 4 vCPUs (Intel Xeon).", "Together these used 5.0 vCPU-minutes."]}}